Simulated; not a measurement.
{"formula": "Sr2Bi4Sb", "space_group": "Fmmm", "property": "plasma frequency and Fermi velocity", "method": {"name": "r²SCAN+rVV10", "program": "The DFT code and BoltzTraP2 26.3.1", "known_error": "In our tests on 28 metals, its plasma frequencies missed the measured ones by 13% in the median and were mostly too high, most of all in the magnets Fe and FeSn, at 1.7 and 2.6 times the measured."}, "notes": ["BoltzTraP2 interpolated the bands from 1000 irreducible k-points. The sums over the Fermi surface are at 300 K, without spin–orbit coupling. The plasma frequency is Drude's, unscreened. All electrons are taken to have one mean free path λ, which isn't calculated. Correlations that make electrons heavier are left out."], "values": {"plasma_frequency_eV": 5.75, "rms_fermi_velocity_1e5_m_per_s": 9.38, "resistivity_times_mean_free_path_1e-16_ohm_m2": 14.6, "lowest_plasma_frequency_eV": 4.83, "highest_plasma_frequency_eV": 6.17, "resistivity_times_mean_free_path_along_best_axis_1e-16_ohm_m2": 12.7, "resistivity_times_mean_free_path_along_worst_axis_1e-16_ohm_m2": 20.6}, "structure": {"cell": {"a": 9.545, "b": 9.647, "c": 10.314}, "sites": [["Sr", "8e", 0.25, 0.25, 0], ["Bi", "8c", 0, 0.25, 0.25], ["Bi", "8d", 0.25, 0, 0.25], ["Sb", "4a", 0, 0, 0]], "relaxed_in": "r²SCAN+rVV10", "starting_structure": "a calculated one from the Alexandria database"}, "ground_state": {"method": "r²SCAN+rVV10", "program": "dft", "energy_above_hull_meV_per_atom": 109, "magnetic_order": "none"}, "notes_on_the_results": {"notes": ["The plasma frequency is 6.17 eV along a, 6.16 along b and 4.83 along c, with a root mean square of 5.75. On their own k-mesh, these sums have 0.49 states per eV and atom at the Fermi level.", "The resistivity times λ is 12.7 × 10⁻¹⁶ Ω m² along a, 12.8 along b and 20.6 along c, with a harmonic mean of 14.6."]}, "run_times": {"this_property": ["r²SCAN+rVV10 single point with band energies, 7 runs (7 atoms, 6×6×6 k-mesh): from 8 s (bands at 64 k-points) to 23 s (bands at 1,000 k-points) on 16 vCPUs (AMD EPYC), summing to 1.7 min.", "BoltzTraP2, band interpolation and Boltzmann transport, 4 runs (7 atoms, 6 bands): from 12 s (64 irreducible k-points) to 15 s (1,000 irreducible k-points) on 4 vCPUs (AMD EPYC), summing to 52 s.", "Together these used 30 vCPU-minutes."]}}